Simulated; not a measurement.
{"molecule": "Y(OH)2", "what": "The cross section and rate for the ionisation of dihydroxoyttrium by electrons, with its polarisability, in the gas", "formula": "H2O2Y", "ligands": {"OH": "hydroxo"}, "about": "Each species is calculated as one molecule in vacuum, in its lowest form found. Molecules are chosen to fill series, and some have never been made.", "series": ["The ions of M(OH)2, in the gas", "The ions of YX2, in the gas", "The ions of Y(OH)ₙ, in the gas"], "method": {"structure": "The lowest form found of the neutral, a doublet, from starts that the learned potential OrbMol-v2 proposed. It was relaxed in ωB97X-D3(BJ), in PySCF.", "cross_section": "The binary-encounter-Bethe (BEB) model of Kim and Rudd (Phys. Rev. A 50, 3954), a formula with no fitted constant, on the binding and kinetic energies of Hartree–Fock orbitals from PySCF 2.15.1. Those are in def2-TZVP. The level with the largest share (98%) of the orbital that ωB97X-D3(BJ)'s ion lacks is moved to ωB97M-V's vertical ionisation energy, as is any that lies above that, and the others keep Hartree–Fock's energies, which are often too deep. The rates depend strongly on those levels, so they're rougher than the peak. It's the total over all the ions that a collision gives, but leaves out excitation followed by autoionisation. Orbitals of like energies are listed together. Atoms beyond Ne have that basis uncontracted, and SBKJC core potentials, after Huo and Kim (Chem. Phys. Lett. 319, 576). Ionisation from those cores is left out.", "on_G₀W₀'s_levels": "The same sum, on ωB97X-D3(BJ)'s orbitals in that basis, with their binding energies from PySCF's G₀W₀ (density-fitted, by analytic continuation), and with no level moved. Each estimates a band of the photoelectron spectrum, without spin–orbit coupling, though beyond about 20 eV a real band often breaks up into satellites. Levels that DFT puts deeper than 40 eV only keep DFT's energies, and are marked so. A level's make-up is Löwdin's, in the free atoms' orbitals. Each spin has levels of its own, which only roughly stand for the ion's multiplets.", "dipole_and_polarisability": "ωB97M-V without its VV10 term, in PySCF, with all electrons in x2c-TZVPPall and diffuse functions. The polarisability is the electronic part alone, from the dipole in small static fields."}, "checks_against_measurements": ["On 1 measured peak cross section of a transition metal's compound, BEB on Hartree–Fock's levels is off by 0.30 Å² (2.0%), but that is too few to judge. BEB on G₀W₀'s levels is off by 9.7%.", "The rates, and the cross sections away from the peak, aren't checked.", "On 23 measured first photoelectron bands of transition metals' compounds (mostly closed shells), G₀W₀ is off by a mean of 0.25 eV (2.6%) and at most 0.7 eV, which passes the limit of 5% that was set beforehand. Their deeper levels aren't checked.", "On 16 measured polarisabilities (of hydrides, halides, three metallocenes and OsO4), ωB97M-V is off by a mean of 0.31 Å³ (3.6%), which passes the limit of 6% that was set beforehand, as do its trends. It had no case like this one, so this counts as unchecked."], "vertical_ionisation_energy_eV": {"ωB97M-V": 5.64, "PBE0-D3(BJ)": 5.75, "r²SCAN-D4": 5.68, "B2GP-PLYP-D3(BJ)": 5.74, "CCSD(T)": 5.76}, "Hartree–Fock_orbitals_[binding_eV,kinetic_eV,electrons]": [[5.7, 8.7, 1, "moved to the ionisation energy"], [12.9, 56.1, 6], [13.1, 54.6, 2], [16.9, 56.5, 2], [17.7, 53.2, 2], [32.7, 63.8, 2], [33.6, 64.8, 2], [35.7, 36.6, 2], [36.5, 45.6, 2], [37.5, 46.3, 2], [61.0, 24.4, 2], [558.2, 794.4, 4]], "BEB_cross_section_Å²": {"8 eV": 1.23, "10 eV": 2.01, "12 eV": 2.55, "15 eV": 3.48, "20 eV": 4.98, "30 eV": 6.81, "50 eV": 8.22, "70 eV": 8.52, "100 eV": 8.28, "200 eV": 6.68, "500 eV": 4.02, "1000 eV": 2.46}, "its_peak": {"eV": 72, "Å²": 8.53}, "BEB_rate_coefficient_for_Maxwellian_electrons_m³_per_s": {"kT = 2 eV": {"value": 2.5e-15, "with_the_methods'_highest_and_lowest_ionisation_energies": [2.3e-15, 2.5e-15]}, "kT = 3 eV": {"value": 8.6e-15, "with_the_methods'_highest_and_lowest_ionisation_energies": [8e-15, 8.6e-15]}, "kT = 5 eV": {"value": 2.8e-14, "with_the_methods'_highest_and_lowest_ionisation_energies": [2.6e-14, 2.8e-14]}, "kT = 10 eV": {"value": 8.6e-14, "with_the_methods'_highest_and_lowest_ionisation_energies": [8.3e-14, 8.6e-14]}}, "on_G₀W₀'s_levels": {"G₀W₀_levels_[binding_eV,kinetic_eV,electrons,make-up]": [[5.8, 10.6, 1, "70% Y 5s"], [11.3, 56.9, 6, "92% O 2p"], [11.5, 55.2, 2, "87% O 2p"], [15.4, 58.5, 2, "68% O 2p"], [16.1, 54.8, 2, "70% O 2p"], [28.6, 70.7, 2, "60% O 2s"], [29.1, 72.6, 2, "67% O 2s"], [32.9, 37.9, 5, "92% Y 4p"], [33.4, 39.7, 1, "80% Y 4p"], [53.8, 24.5, 2, "98% Y 4s", "DFT's"], [521.9, 793.8, 4, "100% O 1s", "DFT's"]], "BEB_cross_section_Å²": {"8 eV": 1.02, "10 eV": 1.74, "12 eV": 2.42, "15 eV": 3.74, "20 eV": 5.58, "30 eV": 7.67, "50 eV": 9.4, "70 eV": 9.75, "100 eV": 9.46, "200 eV": 7.59, "500 eV": 4.54, "1000 eV": 2.77}, "its_peak": {"eV": 71, "Å²": 9.75}, "BEB_rate_coefficient_for_Maxwellian_electrons_m³_per_s": {"kT = 2 eV": 2.2e-15, "kT = 3 eV": 8.1e-15, "kT = 5 eV": 2.8e-14, "kT = 10 eV": 9.4e-14}, "agreement": "Its first level, at 5.76 eV, is 2% above ωB97M-V's vertical ionisation energy. Its peak is 14% above that on Hartree–Fock's levels, and its rate at kT = 3 eV is 5% below theirs."}, "in_ωB97M-V": {"dipole_moment_D": 0.33, "mean_polarisability_Å³": 17.3}, "atoms_in_ωB97X-D3(BJ)_Å": "Y 0.000 0.000 0.000; O -0.432 -0.276 -1.937; H -0.833 -0.488 -2.776; O -1.284 -0.511 1.451; H -2.020 -0.822 1.970", "run_times": ["ωB97X-D3(BJ) relaxations of a neutral species, with its vibrations, and its single points in four functionals and with spin–orbit coupling, and its ions at that structure, its Hartree–Fock orbitals and its dipole in small fields, in PySCF (5 atoms): 318 s on 4 vCPUs (AMD EPYC).", "ωB97X-D3(BJ) single points of a neutral and its cation, with the neutral's Hartree–Fock orbitals and G0W0 levels, in PySCF (5 atoms): 24 s on 4 vCPUs (AMD EPYC)."]}